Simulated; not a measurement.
{"formula": "SrBi3O4Cl3", "space_group": "I4mm", "property": "electric field gradients and quadrupole couplings", "method": {"name": "r²SCAN+rVV10", "program": "dft", "known_error": "In our tests on 74 crystals, 83 quadrupole couplings of various elements lay typically 10% from the measured ones, and within 25% four times in five, though small ones can be far off."}, "notes": ["The gradients are for atoms at rest. Vzz is the tensor's principal value of largest size. A coupling is the size of eQVzz/h, for the isotope's tabulated quadrupole moment Q (Stone, IAEA, INDC(NDS)-0833, 2021, and for Bi arXiv:2503.19488). A site's number counts its element's sites in the structure's order. The gradients are calculated with harder PAW data than usual, which can change the gradients at elements other than Bi by about a tenth.", "Spin–orbit coupling is left out, which can move the gradients at and beside Bi. In our tests it moved some heavy elements' by next to nothing, and Bi's in Bi₂Se₃ by over half.", "The remaining notes are on the crystal's structure and ground state.", "With spin–orbit coupling a gap in r²SCAN+rVV10 is usually too narrow, so it needn't be nearer the real one than the gap without."], "caution": "Some of these results are doubtful; see the notes after them.", "structure": {"cell": {"a": 3.923, "c": 26.856}, "sites": [["Sr", "2a", 0, 0, 0], ["Bi", "2a", 0, 0, 0.2617], ["Bi", "2a", 0, 0, 0.4076], ["Bi", "2a", 0, 0, 0.6693], ["O", "4b", 0, 0.5, 0.2176], ["O", "4b", 0, 0.5, 0.4438], ["Cl", "2a", 0, 0, 0.1251], ["Cl", "2a", 0, 0, 0.5485], ["Cl", "2a", 0, 0, 0.8173]], "relaxed_in": "r²SCAN+rVV10", "starting_structure": "a calculated one from the Materials Project"}, "values": {"sites": {"Sr": {"Vzz_1e21_V_per_m2": -0.37, "asymmetry": 0.0, "isotope": "87Sr", "quadrupole_coupling_size_MHz": 2.72, "highest_NQR_line_MHz": 0.454}, "Bi1": {"Vzz_1e21_V_per_m2": -18.0, "asymmetry": 0.0, "Vzz_axis": "along c", "isotope": "209Bi", "quadrupole_coupling_size_MHz": 184, "highest_NQR_line_MHz": 30.6}, "Bi2": {"Vzz_1e21_V_per_m2": -29.2, "asymmetry": 0.0, "Vzz_axis": "along c", "isotope": "209Bi", "quadrupole_coupling_size_MHz": 298, "highest_NQR_line_MHz": 49.6}, "Bi3": {"Vzz_1e21_V_per_m2": -11.6, "asymmetry": 0.0, "Vzz_axis": "along c", "isotope": "209Bi", "quadrupole_coupling_size_MHz": 118, "highest_NQR_line_MHz": 19.7}, "O1": {"Vzz_1e21_V_per_m2": 1.3, "asymmetry": 0.19, "isotope": "17O", "quadrupole_coupling_size_MHz": 0.805, "highest_NQR_line_MHz": 0.24}, "O2": {"Vzz_1e21_V_per_m2": 9.17, "asymmetry": 0.85, "isotope": "17O", "quadrupole_coupling_size_MHz": 5.68, "highest_NQR_line_MHz": 1.54}, "Cl1": {"Vzz_1e21_V_per_m2": -4.66, "asymmetry": 0.0, "isotope": "35Cl", "quadrupole_coupling_size_MHz": 9.2, "highest_NQR_line_MHz": 4.6}, "Cl2": {"Vzz_1e21_V_per_m2": 1.44, "asymmetry": 0.0, "isotope": "35Cl", "quadrupole_coupling_size_MHz": 2.84, "highest_NQR_line_MHz": 1.42}, "Cl3": {"Vzz_1e21_V_per_m2": -2.67, "asymmetry": 0.0, "isotope": "35Cl", "quadrupole_coupling_size_MHz": 5.28, "highest_NQR_line_MHz": 2.64}}}, "ground_state": {"method": "r²SCAN+rVV10", "program": "dft", "energy_above_hull_meV_per_atom": 23, "magnetic_order": "none"}, "notes_on_the_results": {"notes": ["By Löwdin's projections, Bi1's p orbital along the axis of Vzz holds 0.62 electrons, and the two across it 0.54 each on average; Bi2's p orbital along the axis of Vzz holds 0.75 electrons, and the two across it 0.55 each on average; Bi3's p orbital along the axis of Vzz holds 0.58 electrons, and the two across it 0.54 each on average. These counts move charge from anions to cations, so they compare only between sites with like neighbours, and to about 0.03 electron. In our tests such counts followed large changes of a gradient, but not always those of about 10%.", "Where the asymmetry is near 1, Vzz's sign and axis say little.", "The remaining notes are on the crystal's structure and ground state.", "At its size, the gap in r²SCAN+rVV10 is typically 20 to 40% too narrow, by our tests, and can be under half the real one."]}, "run_times": {"this_property": ["r²SCAN+rVV10 single point with electric field gradients (11 atoms, 200 k-points, 800 eV cutoff): 70 s on 4 vCPUs (Intel Xeon).", "r²SCAN+rVV10 single point (11 atoms, 200 k-points): 36 s on 4 vCPUs (Intel Xeon).", "Together these used 7.1 vCPU-minutes."]}}